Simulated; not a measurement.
{"formula": "Sr2Zn3(PO4)2(TeO3)2", "space_group": "P2_1/c", "property": "spin–orbit splittings at the band edges", "method": {"name": "r²SCAN with spin–orbit coupling", "program": "dft", "known_error": "In our tests on 11 semiconductors with no atom heavier than tellurium, r²SCAN's split-off energies were typically 5% under the measured ones (in Carrier and Wei, arXiv:cond-mat/0403409), while its gaps are usually too narrow, and its spin splittings have had only one test against measurement (Sakano et al., arXiv:1205.3005)."}, "notes": ["The bands, and so the gap, were made self-consistent with spin–orbit coupling, with no atom moved.", "The crystal has an inversion, which with time reversal keeps every level twofold, so no band's spins are split.", "Coordinates of k are in the reciprocal axes of the conventional cell.", "The remaining notes are on the crystal's structure and ground state.", "The gap in r²SCAN is typically 20 to 30% too narrow, by our tests."], "structure": {"cell": {"a": 5.232, "b": 7.83, "c": 15.321, "beta": 90.85}, "sites": [["Sr", "4e", 0.4998, 0.0487, 0.7984], ["Zn", "2a", 0, 0, 0], ["Zn", "4e", 0.0111, 0.1128, 0.3827], ["P", "4e", 0.0476, 0.2389, 0.1932], ["Te", "4e", 0.4901, 0.2284, 0.5087], ["O", "4e", 0.1147, 0.1097, 0.1216], ["O", "4e", 0.1596, 0.0842, 0.67], ["O", "4e", 0.2035, 0.1844, 0.2767], ["O", "4e", 0.2381, 0.7426, 0.2888], ["O", "4e", 0.2482, 0.7357, 0.5735], ["O", "4e", 0.2921, 0.0486, 0.4595], ["O", "4e", 0.2937, 0.1031, 0.9467]], "relaxed_in": "r²SCAN", "starting_structure": "a measured one from the Crystallography Open Database"}, "values": {"r²SCAN_gap_without_the_coupling_eV": 4.42, "r²SCAN_gap_with_the_coupling_eV": 4.39, "valence_top_at": "near k = (0.1, 0.29, 0.31)", "conduction_bottom_at": "zone-boundary point k = (0.5, 0, 0)", "valence_spin_splitting_meV": 0, "valence_spin_splitting_coefficient_α_eV_Å": 0, "conduction_spin_splitting_meV": 0, "conduction_spin_splitting_coefficient_α_eV_Å": 0}, "ground_state": {"method": "r²SCAN", "program": "dft", "energy_above_hull_meV_per_atom": 0, "magnetic_order": "none"}, "notes_on_the_results": {"notes": ["Without the coupling, neither edge is a threefold level that lies clear of the other bands, so no split-off energy is given."]}, "run_times": {"this_property": ["r²SCAN+SOC single point with band energies (46 atoms, 16 k-points, with a search for the band edges over many further k-points): 55 s on 16 vCPUs (AMD EPYC)."]}}